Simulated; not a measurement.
{"formula": "Pb(VO)2(PO4)2", "space_group": "P2_1/c", "property": "refractive index and optical absorption", "method": {"name": "r²SCAN+U by independent particles, moved to HSE06's gap, without excitons, local fields, phonons or spin–orbit coupling", "program": "dft", "known_error": "We have no test on magnets, and in our tests on 54 other crystals with direct gaps over 1.2 eV, it missed the refractive index measured below the gap by 3% on average."}, "notes": ["In a magnet one shift for all transitions is crude, and those within an ion's own shell, which colour many such crystals, are missing. If p, d or f levels of Pb form a band edge, spin–orbit coupling mixes them, which can brighten a weak or forbidden transition, though not one that parity forbids.", "Spin–orbit coupling, which is left out, narrows the band gap by an estimated 0.06 eV, and may move the onsets by as much.", "The onsets share the error of HSE06's gap. In our tests on seven magnetic oxides of Ti or V, HSE06's gap was 0.9 to 2.2 eV wider than the measured one.", "The remaining notes are on the crystal's structure and ground state.", "r²SCAN+U can choose the wrong magnetic order, or give one to a crystal that really has none.", "A U can give moments to a compound with one d electron that really has none, as it does the metal SrVO₃, and VO₂, whose ions really pair."], "values": {"refractive_index_at_long_wavelengths": 1.89, "electronic_permittivity": 3.56, "refractive_index_at_589_nm": 1.92, "refractive_index_at_589_nm_by_polarisation": {"at 39° from c": 1.86, "along b": 1.95, "at 39° from a": 1.96}, "birefringence_at_long_wavelengths": 0.085, "birefringence_at_589_nm": 0.094, "abbe_number": 35, "onset_of_direct_absorption_at_1_per_μm_eV": 3.79, "onset_above_band_gap_eV": 0.03, "onset_of_direct_absorption_at_10_per_μm_eV": 5.57, "direct_absorption_at_589_nm_per_μm": 0, "efficiency_of_an_ideal_solar_cell_0.5_μm_thick_by_direct_absorption_percent": 0.3}, "structure": {"cell": {"a": 5.223, "b": 8.69, "c": 16.687, "beta": 90.9}, "sites": [["Pb", "4e", 0.0463, 0.1994, 0.1814], ["V", "4e", 0.1446, 0.6667, 0.5674], ["V", "4e", 0.4575, 0.0372, 0.3471], ["P", "4e", 0.3566, 0.2155, 0.5199], ["P", "4e", 0.3706, 0.0864, 0.8241], ["O", "4e", 0.1075, 0.1853, 0.0232], ["O", "4e", 0.1398, 0.0558, 0.8782], ["O", "4e", 0.1845, 0.6731, 0.1132], ["O", "4e", 0.2108, 0.5549, 0.8115], ["O", "4e", 0.322, 0.5128, 0.2493], ["O", "4e", 0.3372, 0.0998, 0.4521], ["O", "4e", 0.3569, 0.1379, 0.6039], ["O", "4e", 0.3741, 0.5385, 0.6358], ["O", "4e", 0.3742, 0.2433, 0.2989], ["O", "4e", 0.4048, 0.6839, 0.4865]], "relaxed_in": "r²SCAN+U (U = 1 eV on V)", "starting_structure": "a measured one from the Crystallography Open Database"}, "ground_state": {"method": "r²SCAN+U", "program": "dft", "energy_above_hull_meV_per_atom": 0, "magnetic_order": "antiferromagnetic"}, "notes_on_the_results": {"notes": ["Every transition is moved up by 1.62 eV, which makes the least direct gap 3.77 eV, as in HSE06. That is also its band gap, to within 0.02 eV.", "The transition across r²SCAN+U's least direct gap is weak: its Kane energy 2|p|²/m is 0.01 eV, as a mean over polarisations. Several states lie at each end, and the Kane energy is summed over those at one end. The first transition at that point whose mean Kane energy is 1 eV or more lies 2.15 eV higher.", "The polarisations' onsets lie close together: their spread, from where one reaches 1 per μm to where all do, is 0.04 eV.", "Up to 11 eV, the mean ε₂, smoothed by 0.1 eV, has a peak of 5.1 at 7.8 eV."]}, "run_times": {"this_property": ["HSE06 single point with band energies (120 atoms, 4 k-points, bands at 1 k-point, spin-polarised): 2.6 min on 32 vCPUs (AMD EPYC).", "r²SCAN+U single point with independent-particle optics (120 atoms, 32 k-points, 853 bands, k·p interpolation between the k-points, spin-polarised): 13 min on 16 vCPUs (AMD EPYC).", "r²SCAN+U single point with independent-particle optics (120 atoms, 32 k-points, 1 k-point for the optics, 243 empty bands, spin-polarised): 5.7 min on 32 vCPUs (AMD EPYC).", "Together these used 7.8 vCPU-hours."]}}